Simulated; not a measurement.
{"step": "Hf(MeCp)(NH2)* → Hf(NH2)* + (MeCp)*", "abbreviations": {"MeCp": "methylcyclopentadienyl, C6H7"}, "face": "HfN(100)", "about": "Part of a network of reactions for the thermal atomic layer deposition of HfN on itself. The slab was cut from the crystal at rev-vdW-DF2's lattice (a = 4.529 Å), and is 6.9 Å thick, with its lowest 50% of atoms held and Hf and N outermost. In rev-vdW-DF2 it had the lowest surface energy of 6 endings with the film's own formula, of 6 low-index faces that aren't polar, each in its smallest cell. In rev-vdW-DF2's tests of this slab with Cl, CO and an adatom, a finer k-mesh than the energies' moved an energy of adsorption by up to 0.02 eV (1.1%), a wider cell (where the site was the same) by 0.01 eV (0.6%), and more held layers by 0.07 eV (3.0%), where the percentages are of those energies' mean size. Its low work function can bring the program's warning of density in the vacuum, but 7.5 Å more vacuum moved the energies of NH₃, NH₂ and Br by at most 0.001 eV (0.1% of their binding). Vibrations are taken on a rigid slab, so by the reduced mass the stretch of a bond to one of its N, other than H's, can be a quarter or more too low.", "method": "Plane-wave PAW DFT in our DFT code. rev-vdW-DF2 made the structures and vibrations, from starts that learned potentials proposed, and r²SCAN+rVV10, optB88-vdW and RPBE are single points on those structures. optB88-vdW is close kin to rev-vdW-DF2, so their agreement shows little, and RPBE has no dispersion, so it binds large fragments too weakly. A star marks what is adsorbed. Each fragment is alone in its cell on a clean face, where a film that grows is crowded and rough. Energies are electronic, with no zero-point energy unless they say so. The slab is Hf40N40, with its lowest 40 atoms held, in a cell of 1.03 nm² by 25 Å, with a dipole correction. Its k-mesh is 2×2 shifted for structures and 3×3 for energies, which are extrapolated from a Gaussian smearing of 0.2 eV. Each energy had a search for lower electronic states. rev-vdW-DF2's also tested for a magnet, and the other methods have spin only where it found one. Wavenumbers are with the slab held still, so by the reduced mass the stretch of a bond to one of its atoms is too low, by up to about half where that atom is much the lighter. Reactants and products are each at their lowest found, and apart, from runs that aren't among those timed here. Atoms count as bonded within 1.22 times the sum of their covalent radii plus 0.1 Å, and hollows of different stacking aren't told apart.", "search": "The learned potential PET-MAD began 32 scans, and refined the lowest, which it also tried at 24 other places. Another learned potential climbed from 32 copies of the lowest tops. DFT tried 4 of the lowest paths, and a lower one may exist. Moves between sites and conformers are taken to be faster than the step. One calculator jumped between all these structures, which is the likely cause of any warning on its trajectory's energy.", "known_errors": ["Against 15 barriers of small molecules on Ru, Rh, Ir and NiAl, derived from measurements (three are those of functionals that match molecular beams, one of them RPBE), the mean absolute error was 0.41 eV (46% of the mean size) in rev-vdW-DF2, 0.50 (55%) in r²SCAN+rVV10, 0.35 (39%) in optB88-vdW and 0.16 (18%) in RPBE. On average rev-vdW-DF2 put the 7 from the gas 0.56 eV (77%) too low, the 5 splittings on the surface 0.29 eV (31%) too low and the 3 recombinations 0.28 eV (22%) too high. In rev-vdW-DF2, 29 differences between them of over 0.2 eV (0.87 on average) were 58% off, and 86% had the right sign. So rev-vdW-DF2 missed our pass mark (0.2 eV and 25%, with differences under 50% off and 85% right in sign). RPBE met it. Trends between faces are barely tested. No measured case had a halogen, a precursor or a large ligand, or was on Mo or a silicide.", "In all 26 whole reactions that were checked against tabulated enthalpies (of metal halides, carbonyls and RuO₄), all four methods put the way from the gaseous precursor to the film too far uphill, by a mean 1.6 to 1.9 eV a molecule (47% to 57% of the mean size). Their spread doesn't show this error, and how it's shared among the steps is unknown.", "A random 162 steps were searched again on PET-MAD alone, about three times as hard and from another seed. In rev-vdW-DF2 its top was over 0.1 eV lower (about 14% of a typical barrier) in 24, and that much higher in 11. Only 10 of the lower ones were converged saddles that lead to the products, and those were at most 0.5 eV lower.", "As a test of the program alone, VASP made r²SCAN+rVV10 single points on the same structures for 1099 steps of smaller fragments without spin. Its barriers differed from our DFT code's by a mean 0.004 eV (0.6% of their mean size), and by at most 0.03."], "outcome": "The top is a saddle that was converged on DFT's forces, with a negative curvature along its mode. DFT relaxations from its two sides gave the structures before and after it. Those could stop at 0.05 eV/Å, so either may be a shelf and no true minimum.", "top_above_the_reactants_eV": {"rev-vdW-DF2": 1.95, "r²SCAN+rVV10": 1.91, "optB88-vdW": 1.83, "RPBE": 2.17, "range": "0.34 eV, 17% of their mean size (0.12 eV without RPBE)"}, "reaction_energy_eV": {"rev-vdW-DF2": 1.37, "r²SCAN+rVV10": 1.3, "optB88-vdW": 1.25, "RPBE": 1.66, "range": "0.41 eV, 29% of their mean size (0.12 eV without RPBE)", "signs": "agree"}, "rates": {"about": "By transition-state theory, at kT/h over the highest in free energy of the top and the two sides, with no tunnelling, diffusion or count of equivalent paths. Where two fragments meet, a constant is per site, and is to be multiplied by both coverages. The adsorbate's atoms vibrate harmonically on a rigid slab, with imaginary modes and those under 50 cm⁻¹ raised to that, which understates the entropy of what is loosely bound.", "°C": [200, 300, 400], "forward": {"rev-vdW-DF2_zero_point_change_to_the_top_eV": -0.08, "rev-vdW-DF2_prefactor_over_the_top_at_300_°C_per_s": "7.3e+12", "log10_rate_constant_per_s": {"rev-vdW-DF2": [-7.1, -3.6, -1.1], "r²SCAN+rVV10": [-6.7, -3.3, -0.8], "optB88-vdW": [-5.9, -2.6, -0.2], "RPBE": [-9.5, -5.6, -2.8], "range": [3.6, 3.0, 2.6], "range_without_RPBE": [1.2, 1.0, 0.9]}}, "backward": {"rev-vdW-DF2_zero_point_change_to_the_top_eV": -0.03, "rev-vdW-DF2_prefactor_over_the_top_at_300_°C_per_s": "2.6e+12", "log10_rate_constant_per_s": {"rev-vdW-DF2": [6.6, 7.6, 8.3], "r²SCAN+rVV10": [6.2, 7.3, 8.0], "optB88-vdW": [6.6, 7.6, 8.3], "RPBE": [7.3, 8.2, 8.8], "range": [1.1, 0.9, 0.8], "range_without_RPBE": [0.4, 0.3, 0.3]}}}, "in_rev-vdW-DF2": {"apart": {"Hf(MeCp)(NH2)*": "Hf to 4 Hf and 1 N; C to 1 Hf; N to 1 Hf", "Hf(NH2)*": "Hf to 4 Hf and 1 N; N to 1 Hf", "(MeCp)*": "C to 1 Hf (×2)"}, "along_the_path": {"before": {"eV_against_the_top_on_the_structures_mesh": -1.9, "parting_Hf1–C7_Å": 2.54, "bonded": "Hf to 4 Hf and 1 N; C to 1 Hf; N to 1 Hf"}, "top": {"eV_against_the_top_on_the_structures_mesh": 0.0, "parting_Hf1–C7_Å": 2.62, "bonded": "Hf to 4 Hf and 1 N; C to 1 Hf; N to 1 Hf"}, "after": {"eV_against_the_top_on_the_structures_mesh": -0.64, "parting_Hf1–C7_Å": 4.09, "bonded": "Hf to 4 Hf and 1 N; C to 1 Hf (×2); N to 1 Hf"}}, "at_the_top": {"bonds_to_the_slab_Å": {"Hf1–N(s)": [2.06], "Hf1–Hf(s)": [2.9, 3.09, 3.14, 3.36], "C11–Hf(s)": [2.66], "N15–Hf(s)": [2.3]}, "own_bonds_Å": {"C2–C6": 1.5, "Hf1–C7": 2.62, "C6–C7": 1.46, "C7–C9": 1.44, "C9–C11": 1.41, "C6–C13": 1.39, "C11–C13": 1.44, "Hf1–N15": 2.16}, "bader_charge_e": -0.4, "bader_charges_e": {"Hf1": 1.04, "C2": 0.01, "C6": -0.04, "C7": -0.29, "C9": -0.07, "C11": -0.23, "C13": -0.07, "N15": -1.34}, "work_function_eV": {"clean": 2.87, "with_it": 3.04}, "d_band_centre_of_the_bonded_atoms_when_clean_eV": 1.44, "moment_of_the_cell_μB": 0.33, "largest_move_of_a_slab_atom_Å": 0.13, "wavenumbers_cm-1": "70i 48 61 68 87 96 126 132 153 162 184 272 319 323 447 463 573 591 591 607 611 682 718 753 798 841 917 952 968 1000 1015 1053 1171 1200 1295 1350 1352 1383 1422 1442 1453 1496 2830 2839 2931 2989 3029 3043 3099 3291 3374", "structure_Å": "Hf1 0.00 0.00 2.01; C2 3.05 2.28 3.43; H3 2.99 1.68 4.35; H4 3.88 3.00 3.56; H5 3.33 1.58 2.62; C6 1.76 2.99 3.14; C7 0.44 2.37 3.05; H8 0.17 1.58 3.79; C9 -0.49 3.43 2.81; H10 -1.58 3.32 2.81; C11 0.22 4.63 2.61; H12 -0.23 5.63 2.59; C13 1.61 4.34 2.86; H14 2.42 5.07 2.85; N15 1.77 -1.21 2.28; H16 2.59 -0.76 2.71; H17 1.63 -2.12 2.74; Hf(s) -2.18 0.68 -0.07; Hf(s) 0.97 1.76 -0.08; Hf(s) 1.96 -1.38 -0.01; Hf(s) -1.17 -2.39 -0.03; N(s) -0.09 -0.34 -0.02; Hf(s) -0.10 4.71 -0.03"}}, "run_times": ["a search for a fragment's poses with the learned potential PET-MAD (97 atoms): 577 s on 16 vCPUs (Intel Xeon).", "a search for a step's saddles with the learned potential PET-MAD (97 atoms): 3,080 s on 16 vCPUs (Intel Xeon).", "rev-vdW-DF2 search for a saddle and its ends in our DFT code, with the learned potential PET-MAD choosing the steps, 2 runs (97 atoms): 1,895 to 15,175 s each on 16 vCPUs (AMD EPYC, Intel Xeon).", "rev-vdW-DF2 relaxation of a slab in our DFT code (80 atoms): 41 s on 16 vCPUs (AMD EPYC).", "rev-vdW-DF2 single point on a slab in our DFT code, with a search for lower electronic states, 3 runs (80 to 97 atoms): 50 to 1,368 s each on 16 vCPUs (AMD EPYC, Intel Xeon).", "r²SCAN+rVV10 single point on a slab in our DFT code, with a search for lower electronic states, 2 runs (80 to 97 atoms): 185 to 2,411 s each on 16 vCPUs (AMD EPYC, Intel Xeon).", "optB88-vdW single point on a slab in our DFT code, with a search for lower electronic states, 2 runs (80 to 97 atoms): 68 to 1,284 s each on 16 vCPUs (AMD EPYC, Intel Xeon).", "RPBE single point on a slab in our DFT code, with a search for lower electronic states, 2 runs (80 to 97 atoms): 60 to 763 s each on 16 vCPUs (AMD EPYC).", "searches for saddles and their ends with a learned potential, and not DFT (97 atoms): 31 s on one shared H100.", "rev-vdW-DF2 force constants of an adsorbate by finite differences in our DFT code, 3 runs (97 atoms): 2,958 to 3,387 s each on 16 vCPUs (Intel Xeon)."]}